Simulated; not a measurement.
{"formula": "BiGa3(BO3)4", "space_group": "R32", "property": "refractive index and optical absorption", "method": {"name": "r²SCAN by independent particles, moved to HSE06's gap, without excitons, local fields, phonons or spin–orbit coupling", "program": "dft", "known_error": "In our tests on 54 crystals with direct gaps over 1.2 eV, it missed the refractive index measured below the gap by 3% on average, while Abbe numbers were about a quarter too high, and absorption near the edge was often only half the measured."}, "notes": ["If p, d or f levels of Bi form a band edge, spin–orbit coupling mixes them, which can shrink the spread between polarisations.", "The onsets share the error of HSE06's gap. In our tests on 56 compounds of Tl, Pb or Bi, HSE06 without spin–orbit coupling missed the measured gap by 0.5 eV on average, and was usually too wide.", "Coordinates of k are in the reciprocal axes of the conventional cell.", "The remaining notes are on the crystal's structure and ground state.", "With spin–orbit coupling a gap in r²SCAN is usually too narrow, so it needn't be nearer the real one than the gap without."], "caution": "Some of these results are doubtful; see the notes after them.", "values": {"refractive_index_at_long_wavelengths": 1.89, "electronic_permittivity": 3.58, "refractive_index_at_589_nm": 1.92, "refractive_index_at_589_nm_by_polarisation": {"across c": 1.95, "along c": 1.87}, "birefringence_at_long_wavelengths": 0.074, "birefringence_at_589_nm": 0.079, "abbe_number": 43, "onset_of_direct_absorption_at_1_per_μm_eV": 5.6, "onset_above_band_gap_eV": 0.16, "onset_of_direct_absorption_at_10_per_μm_eV": 5.64, "direct_absorption_at_589_nm_per_μm": 0, "efficiency_of_an_ideal_solar_cell_0.5_μm_thick_by_direct_absorption_percent": 0.0}, "structure": {"cell": {"a": 9.512, "c": 7.479}, "sites": [["Bi", "3a", 0, 0, 0], ["Ga", "9d", 0.5529, 0, 0], ["B", "3b", 0, 0, 0.5], ["B", "9e", 0.4455, 0, 0.5], ["O", "9e", 0.5905, 0, 0.5], ["O", "9e", 0.8545, 0, 0.5], ["O", "18f", 0.0285, 0.2165, 0.1867]], "relaxed_in": "r²SCAN", "starting_structure": "a calculated one from the Alexandria database"}, "ground_state": {"method": "r²SCAN", "program": "dft", "energy_above_hull_meV_per_atom": 8, "magnetic_order": "none"}, "notes_on_the_results": {"notes": ["Every transition is moved up by 0.82 eV, which makes the least direct gap 5.60 eV, as in HSE06. The band gap in HSE06 is 5.43 eV, and without phonons nothing is absorbed between the two.", "The transition across r²SCAN's least direct gap, at a point near k = (0.38, 0.62, 0.05), is allowed: its Kane energy 2|p|²/m is 1.11 eV, as a mean over polarisations (1.7 across c and 0.00 along c).", "Some polarisation reaches 1 per μm at 5.60 eV, and at 5.70 eV all of them do, a spread of 0.11 eV. By axis, it is first reached at 5.60 eV across c and 5.70 eV along c.", "Up to 13 eV, the mean ε₂, smoothed, has peaks of 4.2 at 8.5 eV, 3.4 at 10.1 eV and 2.9 at 12.4 eV.", "Spin–orbit coupling, which is left out, narrows the least direct gap by 1.18 eV, and may move the onsets by as much.", "The remaining notes are on the crystal's structure and ground state.", "Without spin–orbit coupling, a wide gap in r²SCAN of an oxide of Bi is typically within about 10% of the measured edge of absorption."]}, "run_times": {"this_property": ["HSE06 single point with band energies (20 atoms, 3×3×3 k-mesh, bands at 5 k-points): 28 s on 16 vCPUs (AMD EPYC).", "r²SCAN single point with independent-particle optics, 2 runs (20 atoms, 100 k-points): 25 s (1 k-point for the optics, 33 empty bands) and 5.7 min (49 empty bands) on 4 vCPUs (AMD EPYC).", "Together these used 32 vCPU-minutes."]}}